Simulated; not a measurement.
{"formula": "MgCdTe2", "space_group": "Pmc2_1", "property": "lattice thermal conductivity", "of": {"temperature_K": 300}, "method": {"name": "the phonons' Boltzmann equation with three-phonon, four-phonon and isotope scattering, and wave-like tunnelling between branches, on forces from r²SCAN+rVV10", "program": "The DFT code, phono3py 4.13 and FourPhonon 1.3, with our own scripts for the force constants", "known_error": "In our test of r²SCAN near 300 K on 44 crystals that are bonded in three dimensions, it lay typically 13% above single crystals' measured values and 50% above polycrystals', and one in ten was off by a factor of 2."}, "notes": ["Mg and Cd are ordered here on sites with like surroundings, over which a real sample may mix them at random. The conductivity is the ordered model's. Scattering by disorder is left out, so the disordered alloy's may be several times lower, above all where it mixes unlike masses.", "The conductivity is a mean over directions, for the perfect lattice as it is at 0 K, whether or not that survives to this temperature.", "The force constants were fitted to the forces in 178 randomly displaced supercells, with Born charges found by perturbation theory with r²SCAN.", "The strongest bonds set the cubic forces' share, which says little of a loosely held atom.", "The carriers' medians are weighted by the heat that each mode carries, and that of the free path needn't be the product of the other two. These medians follow whichever modes still carry the heat, so more scattering can raise them.", "Branches are counted from the lowest at each wavevector.", "The phonons' mesh has 1,377 wavevectors, and a listed mode's share of the heat is that of all its equivalent wavevectors together. The modes nearest Γ also stand for the longer waves that the mesh misses, so their shares, and those of the lowest frequencies, depend on the mesh. The four-phonon rates are sampled at random, so the lifetime and share of a mode that is scattered mostly that way can be far off.", "Tunnelling between branches is in the conductivity, and is left out of the shares of the heat and of the medians. Tunnelling isn't calculated again for any figure in grains, with one isotope or without four-phonon scattering.", "The grains' walls are taken to scatter every phonon.", "Wavevectors q are in the reciprocal axes of the conventional cell.", "The values leave out spin–orbit coupling.", "The remaining notes are on the crystal's structure and ground state.", "The gap in r²SCAN+rVV10 is typically 20 to 30% too narrow, by our tests.", "With spin–orbit coupling a gap in r²SCAN+rVV10 is usually too narrow, so it needn't be nearer the real one than the gap without."], "structure": {"cell": {"a": 4.588, "b": 7.908, "c": 7.498}, "sites": [["Mg", "2a", 0, 0.1665, 0], ["Cd", "2b", 0.5, 0.3332, 0.4986], ["Te", "2a", 0, 0.1639, 0.6283], ["Te", "2b", 0.5, 0.3293, 0.1211]], "relaxed_in": "r²SCAN+rVV10", "starting_structure": "a calculated one from the Alexandria database"}, "values": {"conductivity_W_per_m_K": 4.1, "conductivity_by_axis_W_per_m_K": {"a": 4.6, "b": 3.8, "c": 3.9}, "isotopically_pure_conductivity_W_per_m_K": 4.1, "conductivity_in_100_nm_grains_W_per_m_K": 2.1, "lattice_thermal_diffusivity_mm2_per_s": 3.5, "isochoric_heat_capacity_MJ_per_m3_K": 1.17, "heat_carriers": {"median_free_path_nm": 96, "median_speed_km_per_s": 1.5, "median_lifetime_ps": 56, "percent_of_heat_capacity_that_carries_half_the_heat": 1.1}, "frequency_below_which_heat_is_carried_cm-1": {"50%": 25, "90%": 61}, "percent_of_heat_by_frequency_cm-1": {"0 to 20": 36, "20 to 30": 23, "30 to 40": 15, "40 to 50": 9, "50 to 60": 6, "60 to 70": 3, "70 to 80": 2, "80 to 90": 2, "over 90": 4}, "percent_of_heat_by_branch": {"1": 23, "2": 29, "3": 17, "4": 6, "5": 5, "6": 3, "7 to 24": 17}, "modes_that_carry_the_most_heat": [{"branch": 3, "at": "q = (1/17, 0, 0)", "equivalent_wavevectors": 2, "frequency_cm-1": 15, "speed_km_per_s": 3.4, "lifetime_ps": 270, "percent_of_heat": 2.8}, {"branch": 2, "at": "q = (1/17, 1/9, 1/9)", "equivalent_wavevectors": 8, "frequency_cm-1": 14, "speed_km_per_s": 1.8, "lifetime_ps": 230, "percent_of_heat": 2.3}, {"branch": 3, "at": "q = (1/17, 0, 1/9)", "equivalent_wavevectors": 4, "frequency_cm-1": 22, "speed_km_per_s": 3.3, "lifetime_ps": 120, "percent_of_heat": 2.2}, {"branch": 3, "at": "q = (1/17, 1/9, 0)", "equivalent_wavevectors": 4, "frequency_cm-1": 21, "speed_km_per_s": 3.2, "lifetime_ps": 100, "percent_of_heat": 1.8}, {"branch": 2, "at": "q = (0, 1/9, 1/9)", "equivalent_wavevectors": 4, "frequency_cm-1": 12, "speed_km_per_s": 1.8, "lifetime_ps": 290, "percent_of_heat": 1.8}, {"branch": 3, "at": "q = (0, 1/9, 0)", "equivalent_wavevectors": 2, "frequency_cm-1": 16, "speed_km_per_s": 3.3, "lifetime_ps": 150, "percent_of_heat": 1.8}, {"branch": 3, "at": "q = (0, 0, 1/9)", "equivalent_wavevectors": 2, "frequency_cm-1": 19, "speed_km_per_s": 3.7, "lifetime_ps": 110, "percent_of_heat": 1.8}, {"branch": 2, "at": "q = (1/17, 0, 1/9)", "equivalent_wavevectors": 4, "frequency_cm-1": 12, "speed_km_per_s": 1.9, "lifetime_ps": 260, "percent_of_heat": 1.6}], "heat_capacity_weighted_anharmonic_linewidth_percent_of_frequency": 1.3, "cubic_forces_at_classical_thermal_displacements_percent_of_harmonic": 24, "four_phonon_percent_of_heat_carrying_phonons_scattering": 25, "tunnelling_percent_of_conductivity": 1}, "ground_state": {"method": "r²SCAN+rVV10", "program": "dft", "energy_above_hull_meV_per_atom": 4, "magnetic_order": "none"}, "notes_on_the_results": {"notes": ["The conductivity would be 40% higher without four-phonon scattering, and 1% lower in the relaxation-time approximation.", "Our own correction for the longest sound waves, which phono3py's mesh samples poorly, gives 11% of the conductivity.", "A separate calculation of its harmonic spectrum, by frozen waves, found no imaginary mode at its own wavevectors."]}, "run_times": {"this_property": ["Drawing of randomly displaced supercells: 1 s on 4 vCPUs (AMD EPYC).", "r²SCAN+rVV10 single point, 134 runs: from 7 s (40 atoms, 4 k-points) to 19 s (40 atoms, 8 k-points) on 16 vCPUs (AMD EPYC), summing to 27 min.", "r²SCAN+rVV10 single point, 48 runs: from 11 s to 23 s (both of those: 24 atoms, 2×2×2 k-mesh) on 4 vCPUs (AMD EPYC), summing to 13 min.", "r²SCAN DFPT permittivity and Born charges with their ground state (8 atoms, 54 k-points, 128-point k-mesh for the density and further k-points of its own for the field's response): 57 s on 16 vCPUs (AMD EPYC).", "phono3py and FourPhonon, phonon Boltzmann transport with three-phonon scattering and randomly sampled four-phonon processes, after a fit of force constants to given forces (8 atoms, 1,377 three-phonon q-points): 3.5 min on 16 vCPUs (Intel Xeon).", "Together these used 9.3 vCPU-hours."]}}